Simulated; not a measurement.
{"formula": "CsYTiS4", "space_group": "P2_1/m", "property": "Bader charges", "method": {"name": "r²SCAN+rVV10, with Bader's analysis of the density", "program": "our DFT code", "known_error": "In our tests on over 100 crystals, our DFT code's and VASP's mean charges of an element differed by 0.01 e in the median, and by about 0.3 e at most, in perchlorates, where our DFT code's match a calculation with all the electrons."}, "notes": ["Sites are numbered by element in the order of the structure's list, and are given only where an element's atoms differ by 0.05 e or more.", "A Bader charge is not an oxidation state: in a salt it's usually smaller, and in an alloy it also counts how the atoms share the space.", "Our own script averages the atoms' charges, and gives any maximum of the density on a bond between two like atoms of a non-metal or metalloid to those atoms.", "The remaining notes are on the crystal's structure and ground state.", "The gap in r²SCAN+rVV10 is typically 20 to 30% too narrow, by our tests."], "values": {"mean_charges_e": {"Cs": 0.84, "Y": 2.04, "Ti": 1.77, "S": -1.16}, "charges_of_unlike_sites_e": {"S1": -1.17, "S2": -1.12, "S3": -1.18}, "mean_basin_volumes_Å3": {"Cs": 38.9, "Y": 15.0, "Ti": 9.8, "S": 32.9}}, "structure": {"cell": {"a": 6.542, "b": 6.748, "c": 9.426, "beta": 109.59}, "sites": [["Cs", "2e", 0.2373, 0.25, 0.4424], ["Y", "2e", 0.2846, 0.25, 0.9556], ["Ti", "2e", 0.7267, 0.25, 0.8373], ["S", "2e", 0.9303, 0.25, 0.6885], ["S", "2e", 0.9487, 0.25, 0.0723], ["S", "4f", 0.4877, 0.5042, 0.8062]], "relaxed_in": "r²SCAN+rVV10", "starting_structure": "a calculated one from the Alexandria database"}, "ground_state": {"method": "r²SCAN+rVV10", "program": "our DFT code", "energy_above_hull_meV_per_atom": 33, "magnetic_order": "none"}, "run_times": {"this_property": ["Our DFT code, r²SCAN+rVV10 single point with Bader charges (14 atoms, 96 k-points): 11 s on 16 vCPUs (Intel Xeon)."]}}